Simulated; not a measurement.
{"material": "amorphous SiO₂/largely crystalline HfO₂ with an oxide layer of 75% Mg and 25% Sr", "family": "dipole layers between amorphous silica and largely crystalline hafnia", "design": {"dopant": "Sr", "codopant": "Mg", "share": 75}, "added_cations_1e14_per_cm2": {"Mg": 5.44, "Sr": 1.81}, "method": "Learned potentials made this structure. NEP89 quenched the two films, and PET-MAD relaxed them, and then, with every mass set to 25 u, melted the middle of the stack at 5000 K, held it at 3200 K for 4.5 ps, cooled it to 1400 K in 9 ps and then to 100 K, and relaxed it. r²SCAN at 500 eV (PAW, Γ point, dipole correction) then relaxed it for up to 12 steps, towards 0.12 eV/Å. Atoms tagged 0 stayed where the potentials put them, and those tagged 2 moved as one body. The undoped stacks' and crystalline oxides' values were calculated beforehand in the DFT code, with the same PAW files. A threshold shift is the vacuum step of a blank, which is the same stack with a layer of HfO₂, less this stack's.", "check_against_measurements": "This method missed its check: for six elements, differences between mean shifts were 0.32 V off, where 0.25 was allowed and predicting no change gives 0.44. That supports a large change's direction, and not its size. The other quantities are unchecked. Measured with Sr alone, in other stacks: the most negative of five caps of unknown dose (Kirsch et al., Applied Physics Letters, 2008), whose shifts were 0.25 to 0.6 V in size (Sivasubramani et al., VLSI Symposium 2007).", "limits": "There is no silicon channel, gate metal or fixed charge, and the layer was put at the interface by hand. The potentials have no explicit long-range electrostatics. PET-MAD's energies favour large dipoles more than r²SCAN's do, so it probably exaggerates differences between layers. The slab's free faces can set its gap. The melt's height is fixed by an assumed volume for each oxide, which the added thickness mostly repeats.", "note": "This is one small glass. Its step scatters from glass to glass by 0.6 to 1.2 V, depending on the layer, so only the mean of many is a prediction. A state's shares are as the DFT code divides it among the atoms, and another division would give other shares.", "zero_of_the_shifts": "The blank only adds HfO₂ to HfO₂, which should shift nothing, yet its vacuum step lies 0.26 ± 0.05 V from that of the stack with no layer, for an unknown cause. So the zero of these shifts is unsure by about that much, and those from the blank were mostly more negative than the measured ones.", "threshold_shift_of_all_cells_V": {"mean": -0.595, "standard_error": 0.08, "cells": 128, "mean_from_the_stack_with_no_layer": -0.33}, "r2SCAN": {"vacuum_step_hafnia_less_silica_eV": -0.224, "slab_gap_eV": 4.254, "highest_filled_state_shares": {"O": 0.95, "Si": 0.0, "Hf": 0.05, "Mg": 0.0, "Sr": 0.0}, "lowest_empty_state_shares": {"O": 0.65, "Si": 0.13, "Hf": 0.09, "Mg": 0.09, "Sr": 0.05}, "threshold_shift_V": -1.403, "largest_force_left_eV_per_angstrom": 0.076, "dopants": {"Mg": {"effective_coordination_number": 4.09, "oxygen_bond_angstrom": 1.999, "share_of_its_oxygens_on_Si": 0.52, "share_of_its_oxygens_on_Hf": 0.61}, "Sr": {"effective_coordination_number": 5.98, "oxygen_bond_angstrom": 2.626, "share_of_its_oxygens_on_Si": 0.73, "share_of_its_oxygens_on_Hf": 0.36}}, "Si_O_Si_bridges": 41, "oxygens_on_one_Si": 13, "O_O_bonds": 0}, "structure_from_the_learned_potentials": {"cell_angstrom": [10.5, 10.5, 29.0], "elements": "O O O Si O Si Si Si O O O O O O Si O Si Si O O O O O O Si O Si O O Si Si Si O Si O O O Si Si O O O O O O O O Si O O O Si O Si O O O O O O Si O Si O Si O Si O Si O Si O O O O O O O Hf O O O O O O Hf Hf Hf O Hf O Hf O O Hf O O O O O O O O O O Hf O O Hf O O O O Hf O Hf Hf O O O O Hf O Hf O O Hf O O O Hf Hf O O Hf Hf Hf Hf O Hf Hf O O Hf Mg O Mg Mg O Mg O O Sr O O O Mg Mg O Sr", "tags": "1010001111111110011110001100010101011111001110111010111000000010011100001121121121221222111112221212112112221122111122222121122111112122222122211111111111111111", "positions_angstrom": [[7.711, 7.62, 12.58], [4.009, 0.845, 6.091], [1.526, 1.697, 12.239], [4.506, 9.771, 6.206], [3.148, 3.468, 6.558], [2.521, 4.906, 7.155], [2.907, 4.856, 10.01], [9.151, 2.985, 9.608], [5.659, 9.895, 12.804], [9.13, 8.669, 10.496], [7.021, 1.184, 11.51], [9.552, 7.634, 15.521], [1.41, 5.386, 10.302], [5.503, 3.334, 10.316], [5.817, 0.2, 11.443], [4.399, 2.02, 8.451], [7.486, 9.611, 6.397], [4.269, 2.399, 10.001], [4.129, 8.628, 14.498], [4.241, 1.152, 11.106], [10.003, 8.78, 13.071], [7.993, 0.663, 6.256], [10.472, 0.589, 6.64], [8.596, 8.468, 5.983], [10.187, 8.981, 14.691], [1.274, 8.896, 14.934], [9.773, 7.464, 6.539], [3.448, 8.718, 5.494], [9.188, 4.302, 8.668], [2.938, 0.958, 12.444], [3.411, 1.947, 7.153], [9.115, 8.001, 11.976], [0.634, 7.739, 5.649], [0.338, 2.782, 12.149], [2.069, 1.305, 7.812], [2.698, 9.927, 12.308], [1.935, 6.595, 12.626], [10.263, 6.238, 16.028], [1.715, 5.252, 13.686], [8.053, 3.459, 10.671], [2.666, 6.396, 6.446], [0.243, 10.16, 9.036], [9.92, 6.521, 11.773], [2.934, 3.267, 10.314], [2.946, 4.894, 14.636], [9.349, 5.873, 6.466], [5.776, 9.815, 10.114], [0.964, 6.594, 11.25], [9.527, 2.683, 13.068], [8.902, 1.745, 8.534], [4.985, 7.567, 11.914], [9.834, 4.478, 7.18], [4.008, 5.71, 10.774], [6.647, 3.978, 11.217], [10.46, 2.777, 10.545], [1.863, 9.152, 7.335], [10.144, 7.732, 8.116], [6.03, 9.548, 5.624], [9.42, 3.087, 6.374], [0.948, 4.583, 7.328], [9.185, 1.55, 6.934], [3.348, 5.159, 8.512], [5.347, 6.646, 10.626], [7.209, 9.273, 7.96], [2.166, 7.961, 6.22], [6.571, 5.6, 10.94], [10.391, 8.638, 9.456], [6.645, 3.666, 12.81], [1.078, 0.036, 7.696], [4.611, 9.432, 7.803], [5.838, 8.989, 8.758], [5.655, 7.423, 9.146], [5.726, 2.342, 17.71], [8.26, 4.149, 18.833], [1.727, 4.334, 23.453], [3.808, 1.613, 13.62], [8.71, 9.588, 17.677], [4.166, 0.825, 23.503], [9.864, 0.672, 18.103], [8.35, 0.858, 19.515], [1.762, 2.588, 21.496], [6.937, 8.744, 15.302], [1.726, 0.834, 23.449], [6.979, 7.829, 23.454], [9.367, 10.276, 15.13], [5.604, 4.328, 21.98], [0.356, 4.331, 21.978], [8.272, 6.077, 23.078], [0.583, 4.381, 19.908], [6.968, 2.556, 19.318], [3.581, 9.225, 18.324], [1.562, 6.045, 19.312], [8.961, 5.293, 16.231], [4.169, 4.327, 23.504], [5.604, 0.826, 21.981], [9.417, 0.83, 23.505], [0.556, 0.774, 19.826], [1.764, 9.579, 21.495], [8.338, 7.584, 19.421], [9.42, 4.329, 23.503], [0.326, 2.504, 17.761], [0.925, 7.918, 19.753], [9.735, 2.582, 21.688], [6.19, 9.785, 17.712], [3.45, 7.222, 16.638], [8.27, 9.577, 23.079], [9.74, 9.582, 21.69], [4.487, 2.577, 21.69], [7.44, 9.408, 19.355], [2.512, 4.275, 18.145], [7.014, 6.08, 21.494], [9.738, 6.08, 21.684], [3.451, 6.459, 19.281], [4.69, 0.704, 18.093], [5.827, 7.946, 19.875], [7.595, 0.024, 16.118], [8.269, 2.579, 23.08], [4.489, 9.576, 21.687], [7.015, 9.574, 21.497], [6.978, 4.331, 23.45], [1.728, 7.828, 23.447], [6.016, 7.897, 13.741], [1.765, 6.076, 21.491], [2.824, 9.08, 16.168], [6.343, 6.395, 17.687], [4.489, 6.077, 21.687], [0.353, 0.833, 21.98], [3.939, 0.263, 16.195], [1.107, 9.928, 17.55], [5.953, 4.303, 19.91], [1.896, 9.738, 19.365], [1.691, 2.785, 19.162], [9.42, 7.827, 23.5], [5.763, 0.812, 19.87], [0.356, 7.828, 21.975], [5.607, 7.826, 21.98], [3.02, 6.076, 23.076], [3.019, 2.578, 23.079], [4.169, 7.826, 23.504], [7.324, 5.867, 19.404], [3.02, 9.576, 23.078], [7.012, 2.577, 21.497], [6.976, 0.828, 23.45], [4.701, 7.479, 18.279], [7.439, 6.914, 16.137], [6.459, 6.142, 14.575], [4.885, 0.171, 14.443], [7.728, 1.854, 13.151], [0.836, 6.211, 17.221], [3.222, 8.23, 12.783], [6.631, 1.235, 14.778], [1.093, 7.952, 10.373], [8.499, 5.177, 13.476], [1.106, 4.176, 12.658], [0.47, 5.671, 14.656], [2.988, 1.181, 19.073], [2.637, 5.437, 16.554], [9.221, 3.556, 17.254], [8.451, 1.739, 17.007], [5.111, 3.422, 14.736]]}, "structure_after_r2SCAN": {"cell_angstrom": [10.5, 10.5, 29.0], "elements": "O O O Si O Si Si Si O O O O O O Si O Si Si O O O O O O Si O Si O O Si Si Si O Si O O O Si Si O O O O O O O O Si O O O Si O Si O O O O O O Si O Si O Si O Si O Si O Si O O O O O O O Hf O O O O O O Hf Hf Hf O Hf O Hf O O Hf O O O O O O O O O O Hf O O Hf O O O O Hf O Hf Hf O O O O Hf O Hf O O Hf O O O Hf Hf O O Hf Hf Hf Hf O Hf Hf O O Hf Mg O Mg Mg O Mg O O Sr O O O Mg Mg O Sr", "tags": "1010001111111110011110001100010101011111001110111010111000000010011100001121121121221222111112221212112112221122111122222121122111112122222122211111111111111111", "positions_angstrom": [[7.77, 7.692, 12.592], [4.009, 0.845, 6.091], [1.54, 1.741, 12.24], [4.506, 9.771, 6.206], [3.148, 3.468, 6.558], [2.521, 4.906, 7.155], [2.923, 4.888, 10.019], [9.158, 2.991, 9.614], [5.747, 9.989, 12.75], [9.108, 8.669, 10.445], [7.062, 1.269, 11.41], [9.673, 7.85, 15.408], [1.425, 5.416, 10.28], [5.539, 3.422, 10.244], [5.858, 0.277, 11.381], [4.399, 2.02, 8.451], [7.486, 9.611, 6.397], [4.313, 2.457, 9.986], [4.204, 8.802, 14.456], [4.313, 1.216, 11.077], [10.113, 8.866, 12.939], [7.993, 0.663, 6.256], [10.472, 0.589, 6.64], [8.596, 8.468, 5.983], [10.304, 9.16, 14.54], [1.388, 9.117, 14.82], [9.773, 7.464, 6.539], [3.448, 8.718, 5.494], [9.188, 4.302, 8.668], [2.968, 1.018, 12.405], [3.411, 1.947, 7.153], [9.156, 8.042, 11.94], [0.634, 7.739, 5.649], [0.375, 2.847, 12.137], [2.069, 1.305, 7.812], [2.749, 9.993, 12.18], [1.98, 6.672, 12.561], [10.363, 6.452, 15.92], [1.77, 5.346, 13.622], [8.079, 3.52, 10.674], [2.666, 6.396, 6.446], [0.243, 10.16, 9.036], [9.948, 6.556, 11.742], [2.969, 3.299, 10.325], [3.022, 5.051, 14.564], [9.349, 5.873, 6.466], [5.794, 9.845, 10.088], [0.989, 6.64, 11.214], [9.556, 2.801, 13.045], [8.902, 1.745, 8.534], [4.999, 7.631, 11.909], [9.834, 4.478, 7.18], [4.02, 5.744, 10.782], [6.663, 4.036, 11.198], [10.481, 2.803, 10.532], [1.863, 9.152, 7.335], [10.144, 7.732, 8.116], [6.03, 9.548, 5.624], [9.42, 3.087, 6.374], [0.948, 4.583, 7.328], [9.185, 1.55, 6.934], [3.348, 5.159, 8.512], [5.357, 6.686, 10.644], [7.209, 9.273, 7.96], [2.166, 7.961, 6.22], [6.594, 5.661, 10.953], [10.385, 8.646, 9.442], [6.649, 3.726, 12.786], [1.078, 0.036, 7.696], [4.611, 9.432, 7.803], [5.838, 8.989, 8.758], [5.655, 7.423, 9.146], [5.876, 2.646, 17.553], [8.426, 4.429, 18.704], [1.936, 4.673, 23.33], [3.847, 1.685, 13.558], [8.912, 9.875, 17.558], [4.375, 1.164, 23.38], [10.031, 0.993, 17.969], [8.514, 1.202, 19.348], [1.971, 2.926, 21.373], [7.027, 8.931, 15.214], [1.935, 1.173, 23.326], [7.188, 8.167, 23.33], [9.453, 10.457, 14.904], [5.813, 4.667, 21.856], [0.564, 4.669, 21.854], [8.481, 6.416, 22.954], [0.782, 4.715, 19.783], [7.103, 2.888, 19.204], [3.761, 9.527, 18.252], [1.773, 6.37, 19.203], [9.039, 5.538, 16.133], [4.378, 4.666, 23.38], [5.812, 1.165, 21.858], [9.625, 1.169, 23.382], [0.731, 1.099, 19.698], [1.973, 9.917, 21.372], [8.518, 7.891, 19.287], [9.628, 4.668, 23.38], [0.5, 2.815, 17.641], [1.141, 8.243, 19.624], [9.944, 2.92, 21.564], [6.379, 10.096, 17.594], [3.5, 7.508, 16.616], [8.479, 9.916, 22.956], [9.949, 9.921, 21.566], [4.696, 2.916, 21.567], [7.624, 9.713, 19.234], [2.708, 4.568, 18.03], [7.223, 6.418, 21.371], [9.947, 6.418, 21.561], [3.676, 6.718, 19.218], [4.862, 0.999, 17.978], [6.009, 8.29, 19.744], [7.756, 0.226, 16.001], [8.478, 2.918, 22.957], [4.697, 9.915, 21.564], [7.224, 9.912, 21.373], [7.187, 4.67, 23.327], [1.937, 8.166, 23.324], [6.055, 8.018, 13.726], [1.974, 6.414, 21.368], [2.891, 9.37, 16.128], [6.493, 6.687, 17.606], [4.698, 6.415, 21.564], [0.562, 1.171, 21.857], [4.057, 0.517, 16.109], [1.295, 10.228, 17.424], [6.129, 4.631, 19.779], [2.08, 10.078, 19.265], [1.861, 3.105, 19.048], [9.629, 8.166, 23.377], [5.932, 1.145, 19.741], [0.564, 8.167, 21.852], [5.816, 8.165, 21.857], [3.228, 6.415, 22.952], [3.227, 2.917, 22.955], [4.377, 8.165, 23.381], [7.516, 6.172, 19.286], [3.229, 9.914, 22.954], [7.221, 2.916, 21.374], [7.184, 1.166, 23.327], [4.853, 7.765, 18.186], [7.564, 7.125, 16.043], [6.502, 6.276, 14.566], [4.998, 0.292, 14.376], [7.767, 1.941, 13.064], [0.939, 6.442, 17.105], [3.243, 8.332, 12.794], [6.695, 1.384, 14.696], [1.109, 7.981, 10.322], [8.499, 5.256, 13.458], [1.18, 4.232, 12.625], [0.524, 5.805, 14.561], [3.162, 1.498, 18.943], [2.759, 5.702, 16.436], [9.376, 3.813, 17.124], [8.659, 1.986, 16.773], [5.158, 3.473, 14.784]]}, "run_times": ["melt and quench of 2 cells with the learned potential PET-MAD, 64 runs (160 atoms): 2,382 to 5,599 s each on 4 vCPUs (AMD EPYC, Intel Xeon).", "r²SCAN relaxation, 128 runs (160 atoms): 110 to 929 s each on 16 vCPUs (AMD EPYC, Intel Xeon).", "HSE06 single point, 4 runs (160 atoms): 426 to 671 s each on 16 vCPUs (AMD EPYC)."]}